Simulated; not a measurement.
{"formula": "Sr3Rh8B6", "space_group": "Fmmm", "property": "relaxed structure and formation energy", "method": {"name": "r²SCAN", "program": "dft", "known_error": "On alloys and other crystals with few anions or none in our tests, it missed measured formation enthalpies by 0.05 eV per atom and volumes by 1.5% on average."}, "notes": ["A learned potential took the relaxation's first steps, and DFT finished it. No distortion of lower symmetry was looked for, except any that an order of spins or orbitals brings, so the crystal may be unstable against one.", "The hull is built from a list of measured and predicted phases of these elements, in the same method. Most of those were relaxed by a learned potential and then loosely by DFT, which in a few left the potential's cell as it was.", "In our tests the cohesive energies of 22 transition metals missed by 0.4 eV per atom on average, and a compound carries its elements' errors in proportion.", "The states at the Fermi level are averaged over about 0.1 eV.", "A label such as Sr1 counts that element's sites, in the structure's order.", "Our list of phases has no other structure of this formula, so none was compared."], "values": {"formation_energy_eV_per_atom": -0.632, "energy_above_hull_meV_per_atom": 0, "cohesive_energy_eV_per_atom": 5.69, "band_gap_eV": 0.0, "states_at_fermi_level_per_eV_per_atom": 0.27, "unenhanced_sommerfeld_coefficient_mJ_per_K2_per_mol_of_atoms": 0.65, "density_g_per_cm3": 8.05, "volume_Å3_per_atom": 13.97, "magnetic_order": "none", "dimensions_of_bonding": 3, "is_polar": false, "nearest_neighbours_Å": {"Rh–B": 2.14, "Sr–B": 3.02, "Sr–Sr": 3.13}, "neighbours": {"Sr1": "2 Sr at 3.13 Å, 12 Rh (4 at 3.16 and 8 at 3.20 Å) and 4 B at 3.23 Å [2 more B at 3.35 Å]", "Sr2": "8 B (2 at 3.02, 4 at 3.25 and 2 at 3.34 Å), 10 Rh (4 at 3.07, 2 at 3.24 and 4 at 3.32 Å) and 3 Sr (1 at 3.13 and 2 at 3.60 Å)", "Rh1": "4 B at 2.14 Å, 4 Rh (2 at 2.79 and 2 at 2.83 Å) and 4 Sr at 3.07 Å", "Rh2": "4 B (2 at 2.17 and 2 at 2.21 Å), 5 Rh (4 at 2.85 and 1 at 2.97 Å) and 4 Sr (2 at 3.16 and 2 at 3.24 Å)", "Rh3": "4 B at 2.18 Å, 6 Rh at 2.79 to 2.88 Å and 4 Sr (2 at 3.20 and 2 at 3.32 Å)", "B1": "6 Rh (4 at 2.18 and 2 at 2.21 Å) and 2 Sr at 3.23 Å", "B2": "5 Rh (2 at 2.14, 1 at 2.17 and 2 at 2.18 Å) and 4 Sr (1 at 3.02, 2 at 3.25 and 1 at 3.34 Å)"}, "lowest_mixture_of_other_formulas": [{"formula": "Sr5Rh14B10", "space_group": "Fmmm", "share_of_atoms": 0.569, "formation_energy_eV_per_atom": -0.626, "structure_is_from": "the Materials Project"}, {"formula": "Sr2Rh5B4", "space_group": "Fmmm", "share_of_atoms": 0.431, "formation_energy_eV_per_atom": -0.634, "structure_is_from": "the Materials Project"}], "energy_above_that_mixture_meV_per_atom": -2}, "measured": ["Measured at an unlisted temperature: a = 5.572 Å, b = 9.921 Å and c = 17.118 Å (Jung, Journal of the Less Common Metals, 1984; COD 1511642). The relaxed volume is 0.4% larger. In the measured cell, the relaxed fractional coordinates put every atom within 0.02 Å of its measured place.", "The measured superconducting critical temperature is 3.4 K (quoted by Lei and Hosono, arXiv:1309.5776, 2013).", "Measured: volume 13.92 Å³/atom (diffraction)."], "structure": {"cell": {"a": 5.578, "b": 9.961, "c": 17.099}, "sites": [["Sr", "4a", 0, 0, 0], ["Sr", "8i", 0, 0, 0.1833], ["Rh", "8f", 0.25, 0.25, 0.25], ["Rh", "8i", 0, 0, 0.4132], ["Rh", "16j", 0.25, 0.25, 0.0842], ["B", "8h", 0, 0.3358, 0], ["B", "16m", 0, 0.1655, 0.331]], "relaxed_in": "r²SCAN", "before_relaxation": {"source": "a measured one from the Crystallography Open Database", "space_group": "Fmmm", "cell": {"a": 5.572, "b": 9.921, "c": 17.118}, "sites": [["Sr", "4a", 0, 0, 0], ["Sr", "8i", 0, 0, 0.183], ["Rh", "8f", 0.25, 0.25, 0.25], ["Rh", "8i", 0, 0, 0.4135], ["Rh", "16j", 0.25, 0.25, 0.0844], ["B", "8h", 0, 0.335, 0], ["B", "16m", 0, 0.165, 0.3299]]}}, "notes_on_the_results": {"notes": ["The formation energy is relative to fcc Sr (ferromagnetic in r²SCAN, unlike the real metal; the moments lower it by about 8 meV per atom), fcc Rh and α-rhombohedral B.", "The relaxed crystal is itself among the listed phases, one from the Materials Project, and the Materials Project or the COD lists a sample in its space group.", "No lower state came from starting with parallel spins.", "Its electrons could fill whole bands, but these overlap the next by at least 0.78 eV."]}, "run_times": {"relaxation_and_ground_state": ["r²SCAN single point, 2 runs (17 atoms): 15 s (160 k-points, light settings) and 32 s (48 k-points, spin-polarised) on 4 vCPUs (AMD EPYC).", "r²SCAN single point, 3 runs (17 atoms): from 11 s (375 k-points) to 26 s (160 k-points, spin-polarised, light settings) on 16 vCPUs (AMD EPYC), summing to 51 s.", "r²SCAN relaxation (17 atoms, 192 k-points, 7 steps): 45 s on 16 vCPUs (AMD EPYC).", "r²SCAN single point with band energies (17 atoms, 192 k-points, bands at 200 k-points): 22 s on 16 vCPUs (AMD EPYC).", "Together these used 35 vCPU-minutes."]}}